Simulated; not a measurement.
{"formula": "La2AgCuO2Se2", "space_group": "P-4m2", "property": "piezoelectric response", "method": {"name": "r²SCAN, from the Berry phases and stresses of strained cells, the Born charges and the vibrations at Γ, at 0 K", "program": "dft", "known_error": "In our tests of r²SCAN on three crystals like wurtzite, d₃₃ was 2 to 20% from the measured one, and a soft crystal's coefficients, or those whose electrons' and atoms' parts largely cancel, can be much further off."}, "notes": ["The remaining notes are on the crystal's structure and ground state.", "r²SCAN binds monovalent Cu in oxides too weakly against divalent Cu and the metal, by about 0.1 eV for each Cu atom in our test against measurement. So it makes Cu₂O unstable against CuO and Cu, though the real one is stable.", "r²SCAN puts Cu's and Ag's filled d levels too high, so such a compound's gap is typically 0.6 to 1.1 eV too narrow, and can close."], "structure": {"cell": {"a": 4.096, "c": 9.142}, "sites": [["Ag", "1a", 0, 0, 0], ["La", "2g", 0, 0.5, 0.3664], ["Cu", "1b", 0.5, 0.5, 0], ["O", "1c", 0.5, 0.5, 0.5], ["O", "1d", 0, 0, 0.5], ["Se", "2g", 0, 0.5, 0.8163]], "relaxed_in": "r²SCAN", "starting_structure": "a calculated one from the Open Quantum Materials Database"}, "values": {"largest_longitudinal_e_C_per_m2": null, "largest_longitudinal_d_pC_per_N": null, "largest_shear_d_pC_per_N": null, "size_of_hydrostatic_d_pC_per_N": null, "largest_longitudinal_g_mV_m_per_N": null, "largest_thickness_coupling_k2_percent": null, "largest_shear_thickness_coupling_k2_percent": null, "largest_clamped_film_e31f_C_per_m2": null, "largest_harvesting_figure_GPa": null, "e_C_per_m2": null, "d_pC_per_N": null}, "ground_state": {"method": "r²SCAN", "program": "dft", "energy_above_hull_meV_per_atom": 29, "magnetic_order": "none"}, "notes_on_the_results": {"notes": ["No reliable coefficients were found. The lowest vibration at Γ has a frequency of 7i cm⁻¹, which is within its error of zero, so the calculation can't tell whether the crystal would distort. That vibration's kinetic energy is 34% Ag, 29% Se, 24% Cu and 12% La."]}, "run_times": {"this_property": ["r²SCAN DFPT Γ-point phonons, permittivity and Born charges with their ground state (8 atoms, 100 k-points, further k-points of its own for the field's response): 35 s on 16 vCPUs (AMD EPYC).", "r²SCAN DFPT Γ-point phonons with their ground state (8 atoms, 384 k-points): 53 s on 16 vCPUs (AMD EPYC).", "Together these used 23 vCPU-minutes."]}}